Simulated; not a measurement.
{"formula": "ScHfAl6", "space_group": "P4/mmm", "property": "optical response and colour of a metal", "method": {"name": "r²SCAN", "program": "dft", "known_error": "In our tests on 21 metals, its reflectance near 633 nm missed the measured one by 4 percentage points in the median, but by 19 to 28 in copper, TiN and AuAl₂, and in an earlier test by 38 in VN."}, "notes": ["The spectrum is that of independent particles, without local fields or spin–orbit coupling. The free electrons' damping isn't calculated, but taken as 0.1 eV. The transitions between bands are smeared by 0.1 eV, and their lifetimes, which would smooth peaks and dips, are left out.", "A reflectance is a flat surface's at normal incidence, and the colour is that of its mirror reflection in daylight. They and ε are means over polarisations. The film is free-standing and has that mean ε, and the sunlight is AM1.5G. The sphere is far smaller than the wavelength, and a value for a range is a mean over photon energy. The dip is the lowest clear local minimum from 390 to 750 nm, and its place is only rough.", "The lowest plasmon is taken as the first energy at which ε₁ rises through zero with an ε₂ under 2, or under 5 if that zero is sharp. The strongest peak of energy loss can lie far higher. Over 8 eV ε₁ often grazes zero, so the plasmon can be many eV wide, and another zero could have counted. Its energy hasn't been tested against measurement."], "values": {"unscreened_plasma_energy_of_free_electrons_eV": 5.81, "polarisation_of_plasmon_and_onset": "none, as they are those of the mean ε", "lowest_plasmon_eV": 16.08, "interband_onset_eV": null, "reflectance_percent": {"450 nm": 56, "550 nm": 56, "633 nm": 49, "650 nm": 48}, "permittivity_at_633_nm": {"ε1": 8.0, "ε2": 20}, "dip_in_reflectance": {"wavelength_nm": 720, "reflectance_percent": 46}, "interband_ε2": {"0.5 eV": 53, "0.75 eV": 40, "1 eV": 22, "1.25 eV": 15, "1.5 eV": 13, "2 eV": 21, "3 eV": 21, "5 eV": 12}, "colour_CIELAB": {"L*": 79, "a*": -5, "b*": -2, "C*": 5}, "sunlight_absorbed_by_an_opaque_piece_percent": 39, "daylight_through_a_10_nm_film_percent": 17, "width_of_hyperbolic_range_eV": 0.0, "absorption_of_a_small_sphere_in_water_um2_per_um3": {"400 to 700 nm": 11, "700 to 1350 nm": 7.0}, "mean_interband_ε2_from_800_to_2500_nm": 27}, "structure": {"cell": {"a": 4.071, "c": 8.151}, "sites": [["Sc", "1a", 0, 0, 0], ["Hf", "1b", 0, 0, 0.5], ["Al", "1c", 0.5, 0.5, 0], ["Al", "1d", 0.5, 0.5, 0.5], ["Al", "4i", 0, 0.5, 0.2501]], "relaxed_in": "r²SCAN", "starting_structure": "a calculated one from the Alexandria database"}, "ground_state": {"method": "r²SCAN", "program": "dft", "energy_above_hull_meV_per_atom": 6, "magnetic_order": "none"}, "notes_on_the_results": {"notes": ["The mean ε₁ first rises through zero at 1.58 eV, but with an ε₂ of 14 that is too damped to count as a plasmon. The lowest zero that is sharp, or has little loss, is the plasmon at 16.08 eV.", "Up to 8 eV, the mean ε₂ of the transitions between bands has a local peak of 27 at 2.3 eV. It is already over 1 at 0.3 eV, the lowest energy that is looked at, so no onset is given. A clear window, in which it stays under 1 just above the plasmon, is looked for only where the plasmon lies under 5 eV.", "Between 0.5 and 5 eV, a small sphere of it in water absorbs with its most prominent peak at 1.52 eV, where its cross-section for each volume is 11 μm² per μm³ and ε is −1.7 + 14i for the polarisation that absorbs most. By 5 eV that cross-section has risen further, to 43. The sphere's plasmon needs ε₁ near −3.5 and a small ε₂."]}, "run_times": {"this_property": ["r²SCAN single point with independent-particle optics (8 atoms, 432 k-points, 80 bands, k·p interpolation between the k-points): 53 s on 4 vCPUs (AMD EPYC)."]}}